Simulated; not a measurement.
{"series": "Guests put into the same voids of amorphous W₆₄B₂₀N₁₆, in which only the guest changes", "guest": "Nb", "host": "amorphous W₆₄B₂₀N₁₆", "what": "One extra Nb atom, put in turn into each cell's roomiest void and the roomiest that lies 4.5 Å or more from that, and the lowest way that was found out of the place in which it comes to rest. That can be the site of a host atom, which it has pushed away. These are single hops, often uphill or with neighbours moving too, and not a path across the film.", "method": "Plane-wave PAW DFT in our DFT code, in neutral cells at the host's own lattice, with a Gaussian smearing of 0.1 eV and no vibrational terms. r²SCAN relaxed the atoms to about 0.025 eV/Å, and ran climbing-image elastic bands to 0.06, at the one k-point (¼, ¼, ¼) and without the program's default test that a top has only one unstable direction. Its energies are single points with a search for lower electronic states, on a shifted 2×2×2 mesh, with a smooth cutoff centred on 510 eV, and are extrapolated to no smearing. PBEsol and RPBE have the same structures, scaled to the host's volume in that functional, with no relaxation or search of their own, so a very low barrier can come out negative. They start from r²SCAN's state, or for a foreign guest from V to Ni afresh, with a moment on it.", "search": "The learned potential PET-MAD-S 1.6 let the guest fall, up to six times, to any lower state that it found within 2 Å or behind a barrier under 0.3 eV. It then pulled it in up to 16 directions until it rested in a well 2 Å or more away, and relaxed up to six of those paths. r²SCAN ran up to four of the lowest. From r²SCAN's start, another learned potential then made bands to up to 32 points around the guest, and r²SCAN ran up to three of the lowest. Where r²SCAN met a lower start, both searches proposed again from there, for up to six rounds in all. r²SCAN's lowest band from the last start that moves the guest 1.8 Å or more is given, with any that ends in a well preferred. In 2 of the voids a like guest's result pointed to a much lower path or site, so its path, or its whole structure with this guest in its place, was tried too, with more rounds from any lower start. ", "definitions": "The solution energy is the cell's with the guest, less the host's and that of an atom of the guest's element. Where the host relaxed to a lower state once the guest was taken out, that state is the reference (host_settled_by_eV). The barrier is the path's top over its start, and the top over the element is the sum of those two. Any settling of the glass along the path counts in its top and end. Where the guest's resting place includes the chief moves of a still lower state, which the same cell reached once a guest was taken out in another run, that one is the reference (host_settled_in_another_run_by_eV). An element's reference is its crystal, relaxed in each functional: body-centred cubic Nb. A rate is (kT/h) exp(−barrier/kT), with that prefactor assumed, for a guest that is already at the start. It ignores the hop back, and so is no rate of diffusion. Neighbours lie within 0.45 Å of the sum of the two covalent radii. Charges and volumes are Bader's, and are null where the program warned of unstable basins at or beside the guest, and for Be, whose charges proved erratic. Moments are Hirshfeld's, and in a host that is otherwise no magnet a small one on the cell alone may be an artefact. atoms_near lists those within 3.6 Å of the guest, by their x, y and z from it in Å. band is at the one k-point, and gives each image's distance of the guest from its start in Å, and its energy in eV. Of the other bands, an unfinished one was usually stopped as too high, so its top is no saddle, and one to no well ends under 0.05 eV below its top. band's_warnings are the program's own codes. estimated_change_at_a_relaxed_volume_eV comes from the pressures and the bulk modulus, and isn't included in any value.", "lab_check": "This missed its check. It rests on three loose measurements of Cu's activation energy, with a mark of 25% on average. The last probably includes the energy of solution, and our mean top over the element is 58% under it. We found no value that we could use for amorphous Ta–N, Ta–Si–N, Ti–Si–N, W–N or a carbide. In 32 scored cases in metallic glasses the same barrier was on average 53% off, and too low in all. So these single hops' barriers and rates shouldn't be taken for those of long-range diffusion. No solution energy was checked.", "known_errors": "Sites differ, so in nitrides and carbides a case's mean solution energy has a standard error of about 0.24 eV (34% of its typical size), and its mean barrier one of 0.23 eV (18%). In other hosts those are 0.16 eV (26%) and 0.18 eV (16%). A missed path leaves a barrier too high, and a missed site leaves a solution energy too high and usually its barrier too low. A settling of the glass that no run exposed counts as binding, and leaves a solution energy too low. The later rounds of the search lowered the first round's top by over 0.1 eV in 161 of 791 voids. In 5% of hops the motion across the top is chiefly the host's, so the barrier of the guest's own step may differ. In 15 cases, a search twice as hard from another seed moved 90 solution energies by a mean of 0.24 eV (31% of their mean size): 22 down and 14 up by over 0.1 eV, and at worst by 2.0. It moved 88 barriers by a mean of 0.29 eV (22% of their mean size): 22 down and 24 up by over 0.1 eV, and at worst by 2.5. It moved those 15 cases' mean barriers by a mean of 0.16 eV (12% of their mean size). Going from the one k-point to the mesh moved 1309 barriers of voids and vacancies by a mean of 0.05 eV (5% of their mean size), and a 3×3×3 mesh then moved 16 voids' barriers by a mean of 0.02 eV (1% of their mean size). VASP's r²SCAN, on the same structures, differed from 23 barriers by a mean of 0.005 eV (0.5% of their mean size). The test of a top's order left 13 voids' barriers unchanged, 12 of them in metallic glasses. Three more, in trial cells of nitrides, gave no comparison, as the repeat found a lower start. No larger cell was tried.", "the_host": {"cells": "3 periodic cells with no surface, chosen from four or five for a low energy and no strong Bragg peak, though so small a cell can be partly ordered or demixed. Learned potentials quenched them from the melt (NEP89, under 1 GPa, at about 10 and 200 K/ps; PET-MAD-S 1.6 at about 400 K/ps), with springs to keep hot anions from pairing. The learned PET-MAD-S 1.6 annealed each briefly and kept whichever of 630 or more local disturbances, swaps of unlike atoms among them, lowered it, and r²SCAN relaxed it to about zero stress. Such a glass can still settle further, and a deposited film can be more porous, less pure or crystalline.", "atoms_in_a_cell": {"B": 22, "N": 18, "W": 70}, "in_r²SCAN_without_spin": {"density_g_cm3": 16.06, "one_cell's_rough_bulk_modulus_GPa": 290, "states_at_the_Fermi_level_per_eV_and_atom": 0.43, "mean_Bader_charges_e": {"B": -0.95, "N": -1.54, "W": 0.7}}}, "over_the_voids": {"solution_energy_eV": {"count": 6, "mean": {"r²SCAN": -0.37, "PBEsol": -0.42, "RPBE": -0.25}, "r²SCAN's_range": [-1.25, 0.83], "r²SCAN's_standard_error": 0.31, "methods'_agreement_beyond_0.05_eV": {"on_each_member's_sign": {"agree": 4, "disagree": 2}, "on_each_pair's_order": {"agree": 13, "disagree": 1, "too_close_to_tell": 1}}}, "barrier_eV": {"count": 6, "mean": {"r²SCAN": 2.79, "PBEsol": 2.71, "RPBE": 2.61}, "r²SCAN's_range": [2.02, 3.81], "r²SCAN's_standard_error": 0.27, "methods'_agreement_beyond_0.05_eV": {"on_each_member's_sign": {"agree": 6, "disagree": 0}, "on_each_pair's_order": {"agree": 14, "disagree": 0, "too_close_to_tell": 1}}}, "top_over_the_element_eV": {"count": 6, "mean": {"r²SCAN": 2.42, "PBEsol": 2.29, "RPBE": 2.36}, "r²SCAN's_range": [2.03, 2.85], "r²SCAN's_standard_error": 0.12, "methods'_agreement_beyond_0.05_eV": {"on_each_member's_sign": {"agree": 6, "disagree": 0}, "on_each_pair's_order": {"agree": 11, "disagree": 2, "too_close_to_tell": 2}}}}, "voids": [{"cell": 1, "doubts": ["Some of these results are doubtful; see the notes after them."], "solution_energy_eV": {"r²SCAN": -0.02, "PBEsol": -0.29, "RPBE": 0.09}, "barrier_eV": {"r²SCAN": 2.61, "PBEsol": 2.52, "RPBE": 2.45}, "top_over_the_element_eV": {"r²SCAN": 2.59, "PBEsol": 2.23, "RPBE": 2.54}, "end_over_start_eV": {"r²SCAN": 2.42, "PBEsol": 2.38, "RPBE": 2.28}, "log10_of_the_hop's_rate_per_s": {"100 °C": {"r²SCAN": -22.4, "PBEsol": -21.1, "RPBE": -20.2, "spread": 2.2}, "400 °C": {"r²SCAN": -6.4, "PBEsol": -5.7, "RPBE": -5.2, "spread": 1.2}}, "host_settled_by_eV": {"r²SCAN": 0.65}, "in_r²SCAN": {"start's_distance_from_the_void_Å": 0.6, "at_the_start": {"neighbours": {"N": {"count": 4, "shortest_Å": 2.13, "mean_Å": 2.21}, "W": {"count": 10, "shortest_Å": 2.61, "mean_Å": 2.9}}, "charge_e": 1.28, "volume_Å³": 11.7, "moment_μB": 0.0, "atoms_near": "N 0.72 -0.72 1.87; N -1.66 -1.23 0.56; N 0.83 1.92 0.53; N -2.01 0.82 -1.00; W -1.04 2.39 -0.08; W -0.56 -2.61 -0.51; W -0.58 0.85 -2.55; W 2.12 0.80 1.67; W 1.85 -2.00 0.73; W 1.40 -1.23 -2.15; W -2.62 0.44 1.10; W 1.90 1.75 -1.31; W -0.51 0.48 2.93; N -2.16 -2.03 -1.72"}, "host_atoms_displaced_over_1_Å_at_the_start": {"B": 1, "N": 2}, "rise_in_the_cell's_pressure_on_insertion_GPa": 2.48, "estimated_change_at_a_relaxed_volume_eV": {"solution_energy": -0.15, "barrier": -0.06}, "at_the_top": {"neighbours": {"B": {"count": 1, "shortest_Å": 2.5, "mean_Å": 2.5}, "N": {"count": 2, "shortest_Å": 2.06, "mean_Å": 2.07}, "W": {"count": 11, "shortest_Å": 2.61, "mean_Å": 3.1}}, "charge_e": 1.12, "volume_Å³": 13.1, "moment_μB": 0.0, "atoms_near": "N 1.88 -0.37 0.74; N -1.88 -0.30 -0.84; B -0.08 -2.50 0.20; W -2.13 -1.12 1.01; W -0.59 2.07 1.50; W -0.66 -1.60 -1.99; W 2.03 1.70 0.40; W 2.14 -1.49 -0.95; N 0.69 2.86 -0.56; W 1.41 -0.33 2.68; W -2.72 1.45 -0.31"}, "moving_most_across_the_top": "the guest", "at_the_end": {"neighbours": {"B": {"count": 1, "shortest_Å": 2.39, "mean_Å": 2.39}, "N": {"count": 2, "shortest_Å": 2.05, "mean_Å": 2.07}, "W": {"count": 9, "shortest_Å": 2.54, "mean_Å": 2.89}}, "charge_e": 1.06, "volume_Å³": 13.1, "moment_μB": 0.0}, "jump_Å": 2.03, "neighbours_left_behind": 6, "other_atoms_that_moved_over_1_Å": ["N 1.5"], "band": [[0.0, 0.0], [0.3, 0.64], [0.5, 1.48], [0.6, 1.65], [0.8, 1.56], [1.7, 2.44], [2.0, 2.35]], "other_bands'_tops_eV": ["2.49", "3.18", "3.18 (unfinished)", "3.58 (unfinished)", "4.52 (unfinished)"], "proposed_paths_that_gave_no_band": 1, "moved_with_spin": false, "rise_in_the_cell's_pressure_from_start_to_top_GPa": 0.54}, "notes_on_the_results": {"doubts": ["The host settled by 0.7 eV around this guest, so its cell is no longer quite the one that other guests met."]}}, {"cell": 1, "took_the_site_of_a_host_atom": "W", "solution_energy_eV": {"r²SCAN": -0.89, "PBEsol": -0.92, "RPBE": -0.76}, "barrier_eV": {"r²SCAN": 3.14, "PBEsol": 3.24, "RPBE": 2.97}, "top_over_the_element_eV": {"r²SCAN": 2.25, "PBEsol": 2.32, "RPBE": 2.21}, "end_over_start_eV": {"r²SCAN": 3.07, "PBEsol": 3.0, "RPBE": 2.8}, "log10_of_the_hop's_rate_per_s": {"100 °C": {"r²SCAN": -29.5, "PBEsol": -30.8, "RPBE": -27.2, "spread": 3.6}, "400 °C": {"r²SCAN": -10.3, "PBEsol": -11.1, "RPBE": -9.1, "spread": 2.0}}, "in_r²SCAN": {"start's_distance_from_the_void_Å": 3.1, "at_the_start": {"neighbours": {"B": {"count": 1, "shortest_Å": 2.29, "mean_Å": 2.29}, "N": {"count": 2, "shortest_Å": 2.13, "mean_Å": 2.15}, "W": {"count": 11, "shortest_Å": 2.68, "mean_Å": 3.02}}, "charge_e": 1.2, "volume_Å³": 13.3, "moment_μB": 0.0, "atoms_near": "N 1.19 0.00 1.76; N -1.92 -0.95 -0.31; B -1.11 1.42 -1.42; W -0.69 -2.34 -1.11; W -0.69 0.26 2.62; W 1.13 2.14 1.55; W -1.43 2.53 0.44; W 0.91 2.50 -1.30; W 1.97 -2.25 -0.63; W -2.99 0.35 0.82; W 1.04 -2.14 2.05; W 0.71 -0.99 -2.90; W 3.06 -0.22 0.93; W -2.11 -2.17 1.39"}, "host_atoms_displaced_over_1_Å_at_the_start": {"W": 1}, "rise_in_the_cell's_pressure_on_insertion_GPa": 3.64, "estimated_change_at_a_relaxed_volume_eV": {"solution_energy": -0.21, "barrier": -0.2}, "at_the_top": {"neighbours": {"B": {"count": 1, "shortest_Å": 2.19, "mean_Å": 2.19}, "N": {"count": 3, "shortest_Å": 2.02, "mean_Å": 2.11}, "W": {"count": 9, "shortest_Å": 2.58, "mean_Å": 2.89}}, "charge_e": 1.33, "volume_Å³": 11.9, "moment_μB": 0.0, "atoms_near": "N -0.08 -0.94 1.78; N 0.76 -0.27 -1.92; B 0.68 2.07 0.17; N -2.15 -0.21 -0.58; W -1.65 1.97 -0.17; W 1.28 -2.17 0.89; W -1.67 -2.01 0.70; W 0.91 1.83 -1.95; W -1.24 -0.16 -2.62; W 2.61 -0.96 -1.12; W -0.32 -2.44 -1.77; W -1.38 0.32 2.67; W 0.35 2.41 2.22; N 1.55 -2.82 -1.07; B 0.00 3.39 -0.63"}, "moving_most_across_the_top": "B, 3.4 Å from the guest", "at_the_end": {"neighbours": {"B": {"count": 1, "shortest_Å": 2.16, "mean_Å": 2.16}, "N": {"count": 3, "shortest_Å": 2.04, "mean_Å": 2.11}, "W": {"count": 11, "shortest_Å": 2.63, "mean_Å": 3.04}}, "charge_e": 1.33, "volume_Å³": 11.7, "moment_μB": 0.0}, "jump_Å": 2.71, "neighbours_left_behind": 8, "other_atoms_that_moved_over_1_Å": [], "band": [[0.0, 0.0], [0.1, 0.69], [0.1, 0.46], [0.4, 0.53], [1.2, 0.94], [1.7, 1.45], [2.4, 2.46], [2.5, 3.19], [2.6, 3.02], [2.7, 3.0], [2.7, 2.95]], "other_bands'_tops_eV": ["4.35", "4.92 (unfinished)"], "moved_with_spin": false, "rise_in_the_cell's_pressure_from_start_to_top_GPa": 1.51}}, {"cell": 2, "solution_energy_eV": {"r²SCAN": -1.25, "PBEsol": -1.13, "RPBE": -0.98}, "barrier_eV": {"r²SCAN": 3.81, "PBEsol": 3.6, "RPBE": 3.52}, "top_over_the_element_eV": {"r²SCAN": 2.55, "PBEsol": 2.47, "RPBE": 2.55}, "end_over_start_eV": {"r²SCAN": 2.85, "PBEsol": 2.61, "RPBE": 2.6}, "log10_of_the_hop's_rate_per_s": {"100 °C": {"r²SCAN": -38.5, "PBEsol": -35.7, "RPBE": -34.7, "spread": 3.8}, "400 °C": {"r²SCAN": -15.4, "PBEsol": -13.8, "RPBE": -13.2, "spread": 2.2}}, "host_settled_in_another_run_by_eV": {"r²SCAN": 0.15}, "in_r²SCAN": {"start's_distance_from_the_void_Å": 1.2, "at_the_start": {"neighbours": {"B": {"count": 1, "shortest_Å": 2.74, "mean_Å": 2.74}, "N": {"count": 3, "shortest_Å": 2.09, "mean_Å": 2.13}, "W": {"count": 12, "shortest_Å": 2.71, "mean_Å": 3.16}}, "charge_e": 1.53, "volume_Å³": 12.8, "moment_μB": 0.0, "atoms_near": "N 1.24 0.25 1.66; N 0.84 1.81 -0.74; N 0.27 -0.58 -2.07; W -0.47 -2.37 -1.21; B 0.25 -2.56 0.96; W -2.23 1.80 0.01; W -0.52 0.36 2.81; W -2.83 -0.86 -0.50; W 1.84 0.88 -2.33; W 2.53 1.74 0.40; W -1.51 0.15 -2.74; W -1.64 -2.24 1.66; W -0.10 3.26 0.52; N 2.94 -0.63 -1.45; W -0.47 2.54 -2.26; B -1.81 2.16 2.13; W 1.30 -1.52 2.93"}, "host_atoms_displaced_over_1_Å_at_the_start": {"B": 1, "N": 1, "W": 1}, "rise_in_the_cell's_pressure_on_insertion_GPa": 3.3, "estimated_change_at_a_relaxed_volume_eV": {"solution_energy": -0.14, "barrier": -0.01}, "at_the_top": {"neighbours": {"B": {"count": 1, "shortest_Å": 2.42, "mean_Å": 2.42}, "N": {"count": 3, "shortest_Å": 2.16, "mean_Å": 2.41}, "W": {"count": 10, "shortest_Å": 2.64, "mean_Å": 2.99}}, "charge_e": 1.13, "volume_Å³": 12.7, "moment_μB": 0.0, "atoms_near": "N -1.53 0.45 -1.47; N 2.19 -0.06 -0.91; B -1.37 -1.33 1.48; W 0.45 -2.33 -1.14; W 2.45 -0.07 1.11; N -0.29 1.28 2.36; W -2.38 -1.23 -0.55; W -0.39 2.13 -1.74; W 0.43 2.57 1.01; W -2.15 1.04 1.56; W 0.55 -2.37 1.58; N -1.49 2.75 0.10; N 1.21 -0.81 2.78; N 0.95 -1.06 -2.82; N 2.40 1.98 0.75; W -1.04 -0.57 -3.19; W 2.62 1.81 -1.41"}, "moving_most_across_the_top": "the guest", "at_the_end": {"neighbours": {"B": {"count": 1, "shortest_Å": 2.39, "mean_Å": 2.39}, "N": {"count": 3, "shortest_Å": 2.16, "mean_Å": 2.2}, "W": {"count": 10, "shortest_Å": 2.58, "mean_Å": 2.98}}, "charge_e": 1.3, "volume_Å³": 12.1, "moment_μB": 0.0}, "jump_Å": 2.72, "neighbours_left_behind": 10, "other_atoms_that_moved_over_1_Å": ["W 2.0", "N 1.5", "N 1.4", "W 1.1", "B 1.1"], "band": [[0.0, 0.0], [0.1, 0.35], [0.2, 0.69], [0.3, 0.66], [0.1, 0.14], [0.8, 1.09], [1.4, 2.43], [1.8, 3.2], [2.1, 3.53], [2.6, 3.02], [2.7, 2.71]], "band's_warnings": ["neb_end_point"], "other_bands'_tops_eV": ["5.41 (unfinished)"], "moved_with_spin": false, "rise_in_the_cell's_pressure_from_start_to_top_GPa": 0.06}}, {"cell": 2, "took_the_site_of_a_host_atom": "B", "solution_energy_eV": {"r²SCAN": 0.83, "PBEsol": 0.65, "RPBE": 0.75}, "barrier_eV": {"r²SCAN": 2.02, "PBEsol": 1.98, "RPBE": 1.97}, "top_over_the_element_eV": {"r²SCAN": 2.85, "PBEsol": 2.62, "RPBE": 2.73}, "end_over_start_eV": {"r²SCAN": 1.1, "PBEsol": 1.04, "RPBE": 1.02}, "log10_of_the_hop's_rate_per_s": {"100 °C": {"r²SCAN": -14.4, "PBEsol": -13.8, "RPBE": -13.8, "spread": 0.6}, "400 °C": {"r²SCAN": -2.0, "PBEsol": -1.7, "RPBE": -1.6, "spread": 0.4}}, "in_r²SCAN": {"start's_distance_from_the_void_Å": 1.2, "at_the_start": {"neighbours": {"B": {"count": 2, "shortest_Å": 2.48, "mean_Å": 2.49}, "N": {"count": 1, "shortest_Å": 2.3, "mean_Å": 2.3}, "W": {"count": 11, "shortest_Å": 2.58, "mean_Å": 2.9}}, "charge_e": 0.99, "volume_Å³": 12.6, "moment_μB": 0.0, "atoms_near": "N -1.80 1.40 0.29; B 0.91 -2.05 1.05; B 1.76 1.77 0.22; W -2.43 -0.55 -0.67; W 2.29 -0.29 1.24; W -0.32 2.72 -0.30; W 2.31 0.31 -1.55; W -0.14 -0.99 2.63; W 0.03 -1.37 -2.47; W 0.55 1.78 2.25; W -0.86 -2.87 0.14; W -0.57 1.27 -2.76; W -2.26 0.61 2.22; W 1.77 -2.59 -0.97"}, "host_atoms_displaced_over_1_Å_at_the_start": {"B": 1}, "rise_in_the_cell's_pressure_on_insertion_GPa": 3.15, "estimated_change_at_a_relaxed_volume_eV": {"solution_energy": -0.16, "barrier": -0.06}, "at_the_top": {"neighbours": {"B": {"count": 2, "shortest_Å": 2.57, "mean_Å": 2.7}, "N": {"count": 1, "shortest_Å": 2.3, "mean_Å": 2.3}, "W": {"count": 12, "shortest_Å": 2.51, "mean_Å": 3.07}}, "charge_e": 0.91, "volume_Å³": 14.0, "moment_μB": 0.0, "atoms_near": "N -1.55 1.56 0.65; W -2.49 -0.29 0.03; B 1.06 -1.80 1.49; W 2.11 0.70 -1.38; W 2.15 0.20 1.63; W -0.76 -2.66 0.37; B -1.92 0.59 -2.01; W 0.00 2.86 0.02; W -0.16 -0.67 2.90; W 2.57 -1.81 -0.22; W -0.12 1.61 -2.73; B 2.32 2.14 0.38; W 0.37 2.05 2.63; W 1.13 -2.27 -2.29"}, "moving_most_across_the_top": "the guest", "at_the_end": {"neighbours": {"B": {"count": 1, "shortest_Å": 2.33, "mean_Å": 2.33}, "W": {"count": 10, "shortest_Å": 2.62, "mean_Å": 2.95}}, "charge_e": 0.77, "volume_Å³": 14.8, "moment_μB": 0.0}, "jump_Å": 2.1, "neighbours_left_behind": 8, "other_atoms_that_moved_over_1_Å": ["W 1.9", "W 1.1"], "band": [[0.0, 0.0], [0.0, 0.4], [0.1, 0.39], [0.2, 0.53], [0.3, 0.44], [0.3, 1.52], [0.2, 2.0], [0.4, 2.01], [1.3, 1.71], [2.0, 1.47], [2.1, 1.09]], "other_bands'_tops_eV": ["3.13", "3.60", "4.24 (unfinished)", "4.36 (unfinished)", "4.67 (unfinished)"], "moved_with_spin": false, "rise_in_the_cell's_pressure_from_start_to_top_GPa": 0.56}}, {"cell": 3, "solution_energy_eV": {"r²SCAN": -0.77, "PBEsol": -0.95, "RPBE": -0.62}, "barrier_eV": {"r²SCAN": 3.0, "PBEsol": 2.92, "RPBE": 2.7}, "top_over_the_element_eV": {"r²SCAN": 2.23, "PBEsol": 1.97, "RPBE": 2.08}, "end_over_start_eV": {"r²SCAN": 2.14, "PBEsol": 2.09, "RPBE": 1.86}, "log10_of_the_hop's_rate_per_s": {"100 °C": {"r²SCAN": -27.7, "PBEsol": -26.6, "RPBE": -23.6, "spread": 4.1}, "400 °C": {"r²SCAN": -9.3, "PBEsol": -8.7, "RPBE": -7.1, "spread": 2.2}}, "in_r²SCAN": {"start's_distance_from_the_void_Å": 0.5, "at_the_start": {"neighbours": {"B": {"count": 1, "shortest_Å": 2.35, "mean_Å": 2.35}, "N": {"count": 4, "shortest_Å": 2.14, "mean_Å": 2.23}, "W": {"count": 10, "shortest_Å": 2.67, "mean_Å": 2.99}}, "charge_e": 1.38, "volume_Å³": 11.8, "moment_μB": 0.0, "atoms_near": "N 0.21 -2.11 0.33; N -0.43 1.96 -0.80; N -2.02 -0.22 -0.96; B -1.50 0.03 1.82; N 2.30 -0.51 -0.37; W 1.29 2.31 0.35; W 1.23 -1.76 -1.66; W -1.74 -2.07 -0.21; W 0.26 -1.39 2.42; W 1.07 1.34 -2.35; W 0.27 1.45 2.72; W 2.68 -0.11 1.54; W -1.66 2.53 0.94; W -1.92 1.44 -2.16; W -3.52 0.28 0.31"}, "host_atoms_displaced_over_1_Å_at_the_start": {"B": 1, "N": 1}, "rise_in_the_cell's_pressure_on_insertion_GPa": 2.11, "estimated_change_at_a_relaxed_volume_eV": {"solution_energy": -0.06, "barrier": -0.13}, "at_the_top": {"neighbours": {"B": {"count": 1, "shortest_Å": 2.32, "mean_Å": 2.32}, "N": {"count": 2, "shortest_Å": 2.16, "mean_Å": 2.2}, "W": {"count": 10, "shortest_Å": 2.48, "mean_Å": 3.02}}, "charge_e": 1.16, "volume_Å³": 13.6, "moment_μB": 0.0, "atoms_near": "N -1.29 -1.53 -0.82; N 0.84 0.30 -2.05; B -0.08 0.44 2.28; W 2.15 1.13 -0.53; W -1.87 -1.06 1.43; W -0.37 2.76 -0.82; W -1.56 1.98 1.55; W -0.51 -1.04 -2.81; W -0.01 -3.01 -0.42; W 2.22 -1.31 -1.76; W 1.17 2.44 1.63; B -3.31 0.32 0.61; W 2.24 -2.33 1.17; W 2.16 0.05 2.68"}, "moving_most_across_the_top": "the guest", "at_the_end": {"neighbours": {"B": {"count": 1, "shortest_Å": 2.26, "mean_Å": 2.26}, "N": {"count": 2, "shortest_Å": 2.24, "mean_Å": 2.26}, "W": {"count": 11, "shortest_Å": 2.49, "mean_Å": 3.01}}, "charge_e": 1.14, "volume_Å³": 12.8, "moment_μB": 0.0}, "jump_Å": 2.55, "neighbours_left_behind": 8, "other_atoms_that_moved_over_1_Å": ["W 1.6", "N 1.1"], "band": [[0.0, 0.0], [0.1, 0.87], [0.8, 2.64], [1.3, 3.02], [2.0, 3.12], [2.4, 2.57], [2.5, 2.47]], "other_bands'_tops_eV": ["3.12", "3.12", "3.28 (unfinished)", "3.30 (unfinished)", "3.75 (unfinished)", "4.08 (unfinished)"], "moved_with_spin": false, "rise_in_the_cell's_pressure_from_start_to_top_GPa": 1.51}}, {"cell": 3, "took_the_site_of_a_host_atom": "W", "solution_energy_eV": {"r²SCAN": -0.11, "PBEsol": 0.14, "RPBE": 0.03}, "barrier_eV": {"r²SCAN": 2.14, "PBEsol": 2.0, "RPBE": 2.01}, "top_over_the_element_eV": {"r²SCAN": 2.03, "PBEsol": 2.15, "RPBE": 2.05}, "end_over_start_eV": {"r²SCAN": 0.93, "PBEsol": 0.74, "RPBE": 0.72}, "log10_of_the_hop's_rate_per_s": {"100 °C": {"r²SCAN": -16.1, "PBEsol": -14.2, "RPBE": -14.3, "spread": 1.9}, "400 °C": {"r²SCAN": -2.9, "PBEsol": -1.9, "RPBE": -1.9, "spread": 1.0}}, "in_r²SCAN": {"start's_distance_from_the_void_Å": 2.6, "at_the_start": {"neighbours": {"B": {"count": 1, "shortest_Å": 2.75, "mean_Å": 2.75}, "N": {"count": 5, "shortest_Å": 2.01, "mean_Å": 2.27}, "W": {"count": 9, "shortest_Å": 2.79, "mean_Å": 3.12}}, "charge_e": 1.69, "volume_Å³": 12.2, "moment_μB": 0.0, "atoms_near": "N 0.66 -1.87 -0.26; N 1.41 1.44 0.78; N -1.40 -0.17 -1.64; N -0.91 2.27 -0.16; N 0.03 -1.28 2.23; B 2.57 1.00 -0.08; W 0.89 2.45 -1.01; W 0.13 0.18 -2.86; W -2.14 1.56 1.20; W -2.16 -0.90 1.84; W -0.77 -2.80 0.88; W 1.89 -2.01 1.43; W -3.02 -1.07 -0.66; N -0.78 2.14 2.54; W -0.41 0.46 3.47; W 2.74 0.62 2.21"}, "host_atoms_displaced_over_1_Å_at_the_start": {"N": 1, "W": 1}, "rise_in_the_cell's_pressure_on_insertion_GPa": 3.86, "estimated_change_at_a_relaxed_volume_eV": {"solution_energy": -0.22, "barrier": 0.02}, "at_the_top": {"neighbours": {"N": {"count": 4, "shortest_Å": 2.16, "mean_Å": 2.39}, "W": {"count": 10, "shortest_Å": 2.58, "mean_Å": 3.05}}, "charge_e": 1.29, "volume_Å³": 13.7, "moment_μB": 0.0, "atoms_near": "N 0.22 2.01 0.77; N -0.12 0.10 -2.19; N 1.82 -1.77 0.38; W 1.82 -0.98 -1.55; N -2.59 0.41 -0.35; W -2.24 -1.63 -0.13; W -1.00 1.38 2.26; W -0.97 -1.16 2.47; W 2.05 2.09 -0.14; W -0.76 -1.82 -2.25; W 0.48 -2.91 1.49; W 0.45 2.02 -2.59; N 2.66 1.24 1.61; B -0.54 -3.27 -0.47; W -2.36 0.25 -2.48; W -0.74 3.34 -0.50; N 1.24 -1.49 2.98"}, "moving_most_across_the_top": "the guest", "at_the_end": {"neighbours": {"N": {"count": 3, "shortest_Å": 2.09, "mean_Å": 2.15}, "W": {"count": 11, "shortest_Å": 2.77, "mean_Å": 3.0}}, "charge_e": 1.28, "volume_Å³": 13.2, "moment_μB": 0.0}, "jump_Å": 2.25, "neighbours_left_behind": 8, "other_atoms_that_moved_over_1_Å": ["N 1.6", "W 1.4", "W 1.0"], "band": [[0.0, 0.0], [0.1, 0.19], [0.3, 0.7], [0.2, 0.99], [0.2, 1.37], [0.3, 1.4], [0.7, 1.45], [1.1, 1.62], [1.4, 1.98], [1.9, 1.17], [2.2, 0.74]], "other_bands'_tops_eV": ["2.07", "2.07", "2.07", "3.19 (unfinished)", "2.91 (unfinished)"], "moved_with_spin": false, "rise_in_the_cell's_pressure_from_start_to_top_GPa": -0.17}}], "run_times": ["a search for paths on the learned potential PET-MAD-S 1.6 (111 atoms): 3,325 s on 16 vCPUs (Intel Xeon).", "r²SCAN relaxations and elastic bands in our DFT code, for a guest in a void, 19 runs (111 atoms): 44 to 155 s each on one H100.", "searches for saddles and their ends with a learned potential, and not DFT, 8 runs (111 atoms): 35 to 149 s each on one shared H100.", "a search for paths on the learned potential PET-MAD-S 1.6, 3 runs (111 atoms): 1,178 to 1,417 s each on 4 vCPUs (AMD EPYC, Intel Xeon).", "searches for lower electronic states, and single points in r²SCAN, PBEsol and RPBE, in our DFT code, 7 runs (110 to 111 atoms): 33 to 114 s each on one H100.", "r²SCAN relaxation of an element's crystal in our DFT code (1 atoms): 9 s on 8 vCPUs (AMD EPYC).", "PBEsol relaxation of an element's crystal in our DFT code (1 atoms): 7 s on 8 vCPUs (AMD EPYC).", "RPBE relaxation of an element's crystal in our DFT code (1 atoms): 6 s on 8 vCPUs (AMD EPYC).", "searches for lower electronic states, and single points in r²SCAN, PBEsol and RPBE, in our DFT code, 3 runs (110 atoms): 34 to 39 s each on one H200."]}